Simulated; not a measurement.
{"formula": "Mo5Si3", "space_group": "I4/mcm", "property": "dilute substitutional solute", "of": {"solute": "C", "on_the_site_of": "Si"}, "method": {"name": "r²SCAN supercell, relaxed in a fixed cell and corrected for its strain", "program": "dft", "known_error": "In pure non-magnetic metals, plain r²SCAN missed 22 measured heats of solution by 0.13 eV on average and up to 0.5, 32 changes of volume by 0.6 Å³ and up to 3.8, with transition metals' the worst, and 18 bindings with a vacancy by 0.07 eV and up to 0.2, and all three heats at saturation were 0.3 to 0.7 eV too high; no compound was checked."}, "notes": ["One atom of C took the place of one of Si in a supercell of 48 atoms that repeats every 9.6 Å, and the atoms were relaxed in the fixed cell. Each of two unlike sites was calculated.", "An element's sites are numbered in the order in which the structure lists them."], "values": {"replaces": "Si", "site": ["Si", "8h", 0.1672, 0.6672, 0], "heat_of_solution_from_its_element_eV": 2.19, "chemical_potential_of_the_replaced_atom_for_that_heat_from_its_element_eV": -0.75, "heat_of_solution_at_saturation_eV": 2.32, "change_of_volume_Å3_per_solute_atom": -5.6}, "structure": {"cell": {"a": 9.64, "c": 4.895}, "sites": [["Mo", "4b", 0, 0.5, 0.25], ["Mo", "16k", 0.0768, 0.2239, 0], ["Si", "4a", 0, 0, 0.25], ["Si", "8h", 0.1672, 0.6672, 0]], "relaxed_in": "r²SCAN", "starting_structure": "a measured one from the Crystallography Open Database"}, "ground_state": {"method": "r²SCAN", "program": "dft", "energy_above_hull_meV_per_atom": 0, "magnetic_order": "none"}, "notes_on_the_results": {"notes": ["Its heat of solution on Si2 is 2.19 eV, counted from graphite (space group P6_3/mmc). That is for the growth of the host that favours the solute most, with a chemical potential, counted from the element at 0 K, of −0.75 eV for Si, in equilibrium with solid Mo₃Si from the Materials Project. The heat would be 2.38 eV on Si1. At saturation the heat on Si2 is 2.32 eV, with chemical potentials, counted from the elements at 0 K, of −0.13 eV for C and −0.75 eV for Si, in equilibrium with solid Mo₃Si from the Materials Project and solid MoC from the Materials Project. The higher the heat at saturation, the less dissolves there. The other elements' sites weren't calculated, and may be cheaper.", "With the C on Si2, relaxing moves the nearest atoms: 10 Mo by between 0.24 Å inwards and 0.08 Å outwards. The C ends 0.52 Å off the site, and as nearest neighbours has 7 Mo at 2.29 to 2.40 Å. By the cell's stress and the host's bulk modulus, each atom of C would shrink the crystal by 5.6 Å³, or 40% of a mean atom's volume. For the fixed cell's strain, 0.02 eV has been taken off its energy there. This state has no moments, and no run started with one on the solute.", "On Si1 the C would change the volume by −6.7 Å³, and has 2 Si at 2.10 to 2.82 Å and 8 Mo at 2.34 to 2.70 Å.", "No site between the atoms was calculated, and C usually prefers one in a metal. Each cell was relaxed again after the C had been pushed 0.3 Å off its place, so that no symmetry could hold it. That lowered the cell's energy by 0.14 eV for the lone C on Si2 and 0.05 eV for the lone C on Si1, and the results above are for those forms. A lower form may still have been missed. Zero-point motion and the entropy of vibrations are left out."]}, "run_times": {"this_property": ["Choice of a supercell: 2 s on 16 vCPUs (AMD EPYC).", "r²SCAN single point, 9 runs: from 38 s (48 atoms, 3×3×3 k-mesh, spin-polarised) to 15 min (48 atoms, 200 k-points) on 16 vCPUs, summing to 35 min.", "r²SCAN single point, 2 runs (48 atoms, 3×3×3 k-mesh, spin-polarised): 4.3 to 6.5 min each on 4 vCPUs (Intel Xeon).", "r²SCAN relaxation in a fixed cell, 8 runs (48 atoms, 3×3×3 k-mesh): from 29 s to 7.0 min (both of those: 4 steps) on 16 vCPUs, summing to 18 min.", "Together these used 15 vCPU-hours.", "Its runs, timed or not, include those on the perfect crystal, but not any shared ones behind its elements' energies and its competing phases."]}}